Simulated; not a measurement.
{"formula": "CsHS2O7", "space_group": "P-1", "property": "band gap", "method": {"name": "HSE06, without phonons or spin–orbit coupling, but for the values that name the coupling", "program": "dft"}, "structure": {"cell": {"a": 5.422, "b": 7.992, "c": 8.808, "alpha": 93.66, "beta": 103.41, "gamma": 106.1}, "sites": [["Cs", "2i", 0.202, 0.3117, 0.1364], ["H", "2i", 0.1856, 0.8902, 0.3453], ["S", "2i", 0.1506, 0.3056, 0.6175], ["S", "2i", 0.482, 0.1383, 0.8208], ["O", "2i", 0.1001, 0.8534, 0.4339], ["O", "2i", 0.157, 0.4047, 0.7606], ["O", "2i", 0.1847, 0.3893, 0.4831], ["O", "2i", 0.2399, 0.0318, 0.849], ["O", "2i", 0.3524, 0.9589, 0.2282], ["O", "2i", 0.3731, 0.7085, 0.0641], ["O", "2i", 0.3903, 0.2202, 0.6521]], "relaxed_in": "r²SCAN", "starting_structure": "a calculated one from the Materials Project"}, "values": {"band_gap_eV": 7.5, "gap_type": "direct", "valence_top_at": "Γ", "conduction_bottom_at": "Γ", "least_direct_gap_eV": 7.5, "band_gap_with_spin_orbit_eV": 7.5}, "ground_state": {"method": "r²SCAN", "program": "dft", "energy_above_hull_meV_per_atom": 0, "band_gap_eV": 6.31, "magnetic_order": "none"}, "notes_on_the_results": {"notes": ["Spin–orbit coupling doesn't change the gap in r²SCAN on this structure, and so is taken not to change HSE06's."], "on_the_method": {"known_error": "In our tests on 19 crystals other than halides to which it gave over 6 eV, HSE06 missed the measured gap, mostly an edge of absorption, by 0.65 eV on average, and was usually too narrow."}}, "run_times": {"this_property": ["HSE06 single point with band energies (22 atoms, 18 k-points, bands at 7 k-points): 28 s on 16 vCPUs (AMD EPYC).", "r²SCAN+SOC single point with band energies (22 atoms, 32 k-points, with a search for the band edges over many further k-points): 19 s on 16 vCPUs (AMD EPYC).", "Together these used 13 vCPU-minutes.", "Of these, the runs added for a study of the band edges with spin–orbit coupling (methods run: r²SCAN+SOC) used 5.1 vCPU-minutes.", "A calculation may also rest on runs that weren't added for it."]}}